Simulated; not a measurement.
{"formula": "CaMnN2", "space_group": "Pnma", "property": "magnetic ordering temperature, exchange couplings and magnons", "method": {"name": "r²SCAN linear response, with a classical Monte Carlo", "program": "The DFT code and UppASD 6.0.2"}, "notes": ["The spins are turned slightly, with all the electrons free to relax, and the energy is mapped on E = −Σ J e·e over pairs of unit vectors, so a positive J favours parallel spins.", "The Curie–Weiss temperature is much rougher than an ordering temperature, and can have the wrong sign where couplings compete.", "A coupling's neighbours are the number of such pairs that an atom of its first site has, on average.", "The remaining notes are on the crystal's structure and ground state.", "r²SCAN can give a metal moments that are too large, or that the real one lacks, and can choose the wrong order."], "caution": "Some of these results are doubtful; see the notes after them.", "values": {"neel_temperature_K": 386, "mean_field_temperature_K": 763, "curie_weiss_temperature_K": 79, "model_keeps_the_order": true, "magnon_bandwidth_meV": 352, "fastest_magnon_speed_km_per_s": 40, "slowest_magnon_speed_km_per_s": 28, "mean_spins_with_what_they_induce_μB": {"Mn": 2.02}, "chief_couplings": [{"pair": "Mn–Mn", "distance_Å": 2.49, "neighbours": 2, "spins": "opposed", "J_meV": -38.4}, {"pair": "Mn–Mn", "distance_Å": 3.2, "neighbours": 2, "spins": "parallel", "J_meV": 64.0}, {"pair": "Mn–Mn", "distance_Å": 5.15, "neighbours": 2, "spins": "parallel", "J_meV": 4.0}, {"pair": "Mn–Mn", "distance_Å": 5.17, "neighbours": 2, "spins": "opposed", "J_meV": 7.4}, {"pair": "Mn–Mn", "distance_Å": 6.06, "neighbours": 4, "spins": "parallel", "J_meV": -3.0}, {"pair": "Mn–Mn", "distance_Å": 6.4, "neighbours": 2, "spins": "parallel", "J_meV": -6.2}, {"pair": "Mn–Mn", "distance_Å": 8.23, "neighbours": 2, "spins": "opposed", "J_meV": 4.0}, {"pair": "Mn–Mn", "distance_Å": 8.23, "neighbours": 8, "spins": "parallel", "J_meV": -1.1}]}, "structure": {"cell": {"a": 5.586, "b": 3.202, "c": 11.373}, "sites": [["Ca", "4c", 0.0604, 0.25, 0.1605], ["Mn", "4c", 0.38, 0.25, 0.9401], ["N", "4c", 0.2133, 0.25, 0.5182], ["N", "4c", 0.2693, 0.25, 0.8025]], "relaxed_in": "r²SCAN", "starting_structure": "a calculated one from the Alexandria database"}, "ground_state": {"method": "r²SCAN", "program": "dft", "energy_above_hull_meV_per_atom": 104, "magnetic_order": "antiferromagnetic"}, "notes_on_the_results": {"notes": ["In this calculation it is a metal.", "All of one atom's couplings add up to: Mn +197 meV. In such a sum each counts as positive where it favours this order. The model fades them out between 12 and 24 Å, and each sum is of the faded ones, though the chief couplings are given whole. In the model, parallel spins lie 88 meV per spin above this order, with the structure held.", "In the model this order is stable against every small turn, so no spiral, canting or other order lies lower.", "The magnons are from linear spin-wave theory without anisotropy. The higher magnons would be broadened by the electrons' spin flips.", "The response is on a k-mesh of 512 points, with a smearing of 0.1 eV.", "A metal's distant couplings converge slowly. In our test on 142 metals of up to 16 atoms, by the force theorem, a k-mesh 1.5 times as fine, with the couplings faded out by 36 Å, changed the mean-field temperature by a median 1%. It changed those stiffnesses and magnon speeds that we would give as values by a median 3%, and one in ten by over 14%, and it reversed the order's stability against small turns in 9 of the metals.", "The remaining notes are on the crystal's structure and ground state.", "Another structure of this formula, one built by analogy with a form of MgMnN₂, in space group R-3m, lies 86 meV per atom below the crystal.", "Without a U, r²SCAN may turn an insulating nitride with moments into a metal: in our tests HSE06 opened a gap of over 0.3 eV in 12 of 40 such metals."]}, "run_times": {"this_property": ["r²SCAN single point (16 atoms, 80 k-points, spin-polarised, light settings): 27 s on 4 vCPUs (AMD EPYC).", "r²SCAN single point with exchange couplings (16 atoms, 512 k-points, spin-polarised): 18 min on 16 vCPUs (Intel Xeon).", "UppASD, classical Heisenberg Monte Carlo temperature scan with the model's ground state and spin waves (4 spins and 2,272 couplings per cell, supercells of some thousands of spins): 9.4 min on 2 vCPUs (AMD EPYC).", "Together these used 5.2 vCPU-hours."]}}